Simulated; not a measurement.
{"formula": "ScTiSbO6", "space_group": "P-31c", "property": "point defect", "of": {"defect": "interstitial H"}, "method": {"name": "HSE06 supercell at one k-point, with the atoms held where r²SCAN left them after a search in PBEsol, and corrected for its size", "program": "VASP 6.6.1, with our DFT code for the band gap and the permittivities, and pydefect 0.10.1 for the correction"}, "notes": ["Charges from +1 to −1 were calculated, in a supercell of 72 atoms whose images lie 10.2 Å apart. There, at one mean-value k-point, away from Γ, VASP relaxed ten defect structures with PBEsol, and then, with r²SCAN, the best at each charge that the defect held. A relaxation stops, often at its first step in the second functional, once it is predicted to gain under 4 meV more in the first or 8 meV in the second, and that gain is counted. One that runs out of steps may have up to 50 meV left. The size correction (after Kumagai and Oba) uses a static permittivity of 27 to 28 by axis.", "Only its likeliest places were calculated, so a lower one may have been missed. Only the nearest neighbours are listed, so longer bonds may be left out.", "In such a compound of Ti, HSE06's gap may be too wide as well as too narrow, and the levels' depths err with it.", "The remaining notes are on the crystal's structure and ground state.", "In a wide-gap oxide of Ti, V, Nb, Ta, Mo or W, the gap in r²SCAN is typically 0 to 15% below the measured edge of absorption, by our tests."], "structure": {"cell": {"a": 5.103, "c": 9.12}, "sites": [["Sc", "2b", 0, 0, 0], ["Ti", "2c", "1/3", "2/3", 0.25], ["Sb", "2d", "2/3", "1/3", 0.25], ["O", "12i", 0.0025, 0.3497, 0.1334]], "relaxed_in": "r²SCAN", "starting_structure": "a calculated one from the Alexandria database"}, "values": {"host_band_gap_eV": 4.44, "stable_charges": [1, 0], "further_charges_may_be_stable": true, "transition_levels": [{"charges": "+1/0", "above_valence_band_eV": 3.79, "below_conduction_band_eV": 0.64}]}, "ground_state": {"method": "r²SCAN", "program": "our DFT code", "energy_above_hull_meV_per_atom": 58, "magnetic_order": "none"}, "notes_on_the_results": {"notes": ["VASP then ran HSE06 on two of the defect's structures and on the perfect cell, with the atoms held. Those are the states that were stable in r²SCAN or might become so, and the hybrid hasn't tested any other charge. The valence-band top is the perfect cell's highest level, moved by r²SCAN's step from its k-point to the true top, and the gap of 4.4 eV is HSE06's by our DFT code. These values leave out spin–orbit coupling, which hardly changes the ground state's gap.", "As the Fermi level rises through the gap, the defect's charge goes from +1 to 0. (+1/0) lies 3.79 eV above the valence-band top and 0.64 eV below the conduction-band bottom. No negative state was found to be stable in the gap (but no starting structure put a second electron into the first one's distortion).", "Counting from the valence-band top, the study from r²SCAN's energies, in the same gap, has (+1/0) at 3.71 eV. That study's energy at a charge of 0 isn't plain r²SCAN's, whose self-interaction tends to spread a carrier. The trapped electron's energy is taken from its orbital, as calculated in the same structure without that carrier.", "At a charge of +1, it has 1 O at 1.10 Å. At a charge of 0, with one unpaired electron and 87% of the atoms' spin on one Ti, it has 1 O at 1.04 Å.", "With self-interaction taken out, the study in r²SCAN traps an electron 0.72 eV from the conduction-band bottom, at a charge of 0. Methods can differ by half an eV or more on such a carrier, even on one structure."], "on_the_method": {"known_error": "This sort of defect wasn't checked systematically, but donors' levels deeper than 0.1 eV were 0.3 eV from measured ones on average, and anion vacancies' 0.5 eV."}}, "run_times": {"this_property": ["Our DFT code, r²SCAN single point (18 atoms, 48 k-points): 11 s on 4 vCPUs (Intel Xeon).", "Our DFT code, HSE06 single point with band energies (18 atoms, 32 k-points, bands at 1 k-point): 31 s on 16 vCPUs (Intel Xeon).", "Our DFT code, r²SCAN single point with band energies (18 atoms, 144 k-points, bands at 4 k-points): 23 s on 4 vCPUs (Intel Xeon).", "Our DFT code, r²SCAN DFPT Γ-point phonons, permittivity and Born charges with their ground state (18 atoms, 48 k-points, further k-points of its own for the field's response): 26 s on 16 vCPUs (AMD EPYC).", "pydefect, finite-size charge corrections, 18 runs: 1 to 4 s each on 4 vCPUs (AMD EPYC), summing to 36 s.", "Its runs, timed or not, include those on the perfect crystal, and the semilocal search for the defect's structures."]}}